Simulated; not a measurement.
{"formula": "Ba3Bi2O8", "space_group": "R-3m", "property": "lattice thermal conductivity", "of": {"temperature_K": 300}, "method": {"name": "harmonic phonons by finite displacements in r²SCAN", "program": "Our DFT code for the forces and phonopy 4.13 for the interpolation, with our own scripts for the force constants and sums", "known_error": "In our tests of r²SCAN, 11 of 136 crystals with a measured structure had an imaginary mode, and in 7 crystals whose lowest mode was at 20i to 73i cm⁻¹, VASP's lay within 9 cm⁻¹ of it."}, "notes": ["Wavevectors q are in the reciprocal axes of the conventional cell.", "The vibrations are calculated without spin–orbit coupling, which can shift them with such heavy atoms.", "The remaining notes are on the crystal's structure and ground state.", "The gap in r²SCAN is typically 20 to 30% too narrow, by our tests."], "caution": "Some of these results are doubtful; see the notes after them.", "values": {"conductivity_W_per_m_K": null}, "structure": {"cell": {"a": 6.215, "c": 21.662}, "sites": [["Ba", "3a", 0, 0, 0], ["Ba", "6c", 0, 0, 0.199], ["Bi", "6c", 0, 0, 0.406], ["O", "6c", 0, 0, 0.3144], ["O", "18h", 0.1579, 0.8421, 0.1024]], "relaxed_in": "r²SCAN", "starting_structure": "a calculated one from the Open Quantum Materials Database"}, "ground_state": {"method": "r²SCAN", "program": "our DFT code", "energy_above_hull_meV_per_atom": 99, "magnetic_order": "none"}, "notes_on_the_results": {"notes": ["No conductivity was calculated, since the Boltzmann equation needs every phonon to be real.", "There are imaginary modes at 4 of the 4 wavevectors that were calculated. The lowest calculated mode is 84i cm⁻¹ at q = (0, 0, 3/2). It has 100% of its kinetic energy on O, and moves the atoms mostly perpendicular to c. O moves furthest. So the crystal would distort at 0 K, unless zero-point motion prevents it. Heat can make such a structure stable, which harmonic phonons can't show."]}, "run_times": {"this_property": ["Our DFT code, r²SCAN single point (13 atoms, 128 k-points): 14 s on 4 vCPUs (AMD EPYC).", "Our DFT code, r²SCAN single point, 44 runs: from 10 s (13 atoms, 128 k-points) to 27 s (26 atoms, 64 k-points) on 16 vCPUs (AMD EPYC), summing to 13 min.", "Our DFT code, r²SCAN DFPT permittivity and Born charges with their ground state (13 atoms, 108 k-points, further k-points of its own for the field's response): 29 s on 16 vCPUs (AMD EPYC).", "phonopy, phonon spectrum and thermal properties from given force constants (13 atoms): 7 s on 4 vCPUs (Intel Xeon).", "phonopy, phonon density of states from given force constants (13 atoms): 3 s on 4 vCPUs (Intel Xeon).", "Together these used 3.7 vCPU-hours."]}}